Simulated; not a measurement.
{"formula": "YSc12Al3", "space_group": "P4/mmm", "property": "magnetic moments under pressure", "method": {"name": "r²SCAN, from cells of slightly less and more volume with the shape and atoms relaxed, at 0 K", "program": "dft", "known_error": "In our tests of r²SCAN on three strongly magnetic metals, the net moment's fall with pressure was within 12% of the measured one in two of them, but three times too small in YFe₂, and in 29 crystals whose d ln m/d ln V was 1 or more, another meta-GGA found no magnetic order in half, and typically differed by a factor of two in the rest."}, "notes": ["The remaining notes are on the crystal's structure and ground state.", "r²SCAN can give a metal moments that are too large, or that the real one lacks, and can choose the wrong order."], "caution": "The crystal's structure or ground state is in some doubt; see the notes after the results.", "structure": {"cell": {"a": 4.491, "c": 18.379}, "sites": [["Y", "1a", 0, 0, 0], ["Sc", "1c", 0.5, 0.5, 0], ["Sc", "1d", 0.5, 0.5, 0.5], ["Sc", "2h", 0.5, 0.5, 0.2619], ["Sc", "4i", 0, 0.5, 0.1407], ["Sc", "4i", 0, 0.5, 0.3804], ["Al", "1b", 0, 0, 0.5], ["Al", "2g", 0, 0, 0.2595]], "relaxed_in": "r²SCAN", "starting_structure": "a calculated one from the Alexandria database"}, "values": {"log_moment_slope_with_log_volume": 1.23, "hydrostatic_bulk_modulus_GPa": 59.9}, "ground_state": {"method": "r²SCAN", "program": "dft", "energy_above_hull_meV_per_atom": 70, "magnetic_order": "ferrimagnetic", "kind_of_order_is_decided_in_this_method": false}, "notes_on_the_results": {"notes": ["With 2% less and more volume (steps of 0.02 in ln V), and the shape and atoms relaxed, in the same magnetic order, the pressure changes by +1.24 and −1.16 GPa, which is a bulk modulus of 59.9 GPa. Each 1% of volume changes a by 0.36% and c by 0.27%.", "The integral of the spin density's size, which is 0.40 μB per atom, changes by −2.55% when squeezed and by +2.38% when stretched, so d ln m/d ln V is 1.23. The net moment changes by −0.082 and +0.080 μB per formula unit.", "The remaining notes are on the crystal's structure and ground state.", "The magnetic order is undecided, since the lowest states are too close to rank with confidence."]}, "run_times": {"this_property": ["r²SCAN relaxation in a fixed cell, 5 runs (16 atoms, 256 k-points, spin-polarised): from 44 s (2 steps) to 2.6 min (5 steps) on 16 vCPUs, summing to 8.7 min."]}}